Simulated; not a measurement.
{"formula": "LiTl3Mo2O8", "space_group": "P6_3mc", "property": "refractive index and optical absorption", "method": {"name": "r²SCAN by independent particles, moved to HSE06's gap, without excitons, local fields, phonons or spin–orbit coupling", "program": "dft", "known_error": "In our tests on 54 crystals with direct gaps over 1.2 eV, it missed the refractive index measured below the gap by 3% on average, while Abbe numbers were about a quarter too high, and absorption near the edge was often only half the measured."}, "notes": ["If p, d or f levels of Tl form a band edge, spin–orbit coupling mixes them, which can brighten a weak or forbidden transition, though not one that parity forbids.", "The onsets share the error of HSE06's gap. In our tests on 35 oxides of early transition metals to which it gave over 4 eV, HSE06's gap was always wider than the measured one, mostly an edge of absorption, by 1.0 eV on average.", "Coordinates of k are in the reciprocal axes of the conventional cell.", "The remaining notes are on the crystal's structure and ground state.", "In a wide-gap oxide of Ti, V, Nb, Ta, Mo or W, the gap in r²SCAN is typically 0 to 15% below the measured edge of absorption, by our tests.", "With spin–orbit coupling a gap in r²SCAN is usually too narrow, so it needn't be nearer the real one than the gap without."], "caution": "Some of these results are doubtful; see the notes after them.", "values": {"refractive_index_at_long_wavelengths": 2.09, "electronic_permittivity": 4.35, "refractive_index_at_589_nm": 2.15, "refractive_index_at_589_nm_by_polarisation": {"across c": 2.15, "along c": 2.16}, "birefringence_at_long_wavelengths": 0.006, "birefringence_at_589_nm": 0.004, "abbe_number": 23, "onset_of_direct_absorption_at_1_per_μm_eV": 4.78, "onset_above_band_gap_eV": 0.08, "onset_of_direct_absorption_at_10_per_μm_eV": 4.87, "direct_absorption_at_589_nm_per_μm": 0, "efficiency_of_an_ideal_solar_cell_0.5_μm_thick_by_direct_absorption_percent": 0.0}, "structure": {"cell": {"a": 6.007, "c": 15.779}, "sites": [["Li", "2b", "1/3", "2/3", 0], ["Tl", "2a", 0, 0, 0.1021], ["Tl", "2a", 0, 0, 0.3575], ["Tl", "2b", "1/3", "2/3", 0.199], ["Mo", "2b", "1/3", "2/3", 0.5023], ["Mo", "2b", "1/3", "2/3", 0.7724], ["O", "2b", "1/3", "2/3", 0.391], ["O", "2b", "1/3", "2/3", 0.8824], ["O", "6c", 0.1711, 0.8289, 0.7366], ["O", "6c", 0.4932, 0.5068, 0.5421]], "relaxed_in": "r²SCAN", "starting_structure": "a measured one from the Crystallography Open Database"}, "ground_state": {"method": "r²SCAN", "program": "dft", "energy_above_hull_meV_per_atom": 0, "magnetic_order": "none"}, "notes_on_the_results": {"notes": ["Every transition is moved up by 0.69 eV, which makes the least direct gap 4.77 eV, as in HSE06. The band gap in HSE06 is 4.70 eV, and without phonons nothing is absorbed between the two.", "The transition across r²SCAN's least direct gap, at a point near k = (0.5, 0, 0.17), is weak: its Kane energy 2|p|²/m is 0.11 eV, as a mean over polarisations (0.07 across c and 0.20 along c). That is summed over the 2 transitions within about 0.03 eV of the lowest. The first transition at that point whose mean Kane energy is 1 eV or more lies 0.12 eV higher. But absorption is strong just above that gap, so the transition across the least direct gap doesn't describe the edge.", "The polarisations' onsets lie close together: their spread, from where one reaches 1 per μm to where all do, is 0.01 eV.", "Up to 12 eV, the mean ε₂, smoothed, has peaks of 9.4 at 5.9 eV and 6.7 at 8.2 eV.", "Spin–orbit coupling, which is left out, narrows the least direct gap by 0.18 eV, and may move the onsets by as much."]}, "run_times": {"this_property": ["HSE06 single point with band energies (28 atoms, 18 k-points, bands at 6 k-points): 3.9 min on 16 vCPUs (AMD EPYC 7R43).", "r²SCAN single point with independent-particle optics, 2 runs (28 atoms, 50 k-points): 2.1 min (1 k-point for the optics, 74 empty bands) and 15 min (118 empty bands) on 4 vCPUs (Intel Xeon).", "Together these used 2.2 vCPU-hours."]}}